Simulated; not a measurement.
{"formula": "ScHfZn", "space_group": "I4mm", "property": "orbital make-up of the electronic states", "method": {"name": "r²SCAN, with Löwdin's projections of the states", "program": "our DFT code", "known_error": "In our tests on 61 crystals, our DFT code and VASP agreed within 0.05 eV on a centre and 1 point on a share nine times in ten, but another choice of orbitals often changes a share by 10 to 60% of itself, and typically moves a centre by 0.1 eV, or by 0.3 for an early metal's d and 0.7 for a metal's p."}, "notes": ["Our DFT code projects the states on free atoms' orbitals, made orthogonal by Löwdin's method, and our own script averages over energy, so counts and shares are approximate.", "A shell's centre is the mean energy of the middle 80% of its filled states, over all its element's atoms, and its marks are the means around their 10% and 90% points. Its count includes its share of the bonds, so a formally empty shell has one too.", "In our tests against measurement (in arXiv:1505.05245 and arXiv:2007.11150), r²SCAN put the d states of Zn and Cd 1.6 to 3.2 eV too high.", "Energies are from the Fermi level, and states are counted down to −17 eV. A shell may have gaps between its marks, so its centre is a mean and needn't be a level. Weight in a distant band can pull a mark far out, and the centre too.", "Densities of states are of both spins, and are converged to about 5%, except beside narrow peaks and in dips. Those at the Fermi level are averaged over about 0.1 eV, so beside a steep edge they take in its tail.", "The rest of the states lies in shells that aren't named, such as most elements' outer s, or in no orbital, as between the atoms. Most metals' empty p shells aren't projected on, so their neighbours' counts and shares take in part of that weight.", "The d shell of Sc is wide enough to take in part of the neighbours' states, so its weight in the filled states and at the Fermi level can be too high.", "These states are calculated without spin–orbit coupling, which would split Hf 5d."], "values": {"filled_shells": {"Sc 3d": {"electrons_per_atom": 2.0, "centre_eV": -1.07, "lower_mark_eV": -3.4, "upper_mark_eV": -0.2}, "Hf 5d": {"electrons_per_atom": 3.4, "centre_eV": -1.28, "lower_mark_eV": -3.9, "upper_mark_eV": -0.2}, "Zn 3d": {"electrons_per_atom": 9.9, "centre_eV": -7.18, "lower_mark_eV": -7.3, "upper_mark_eV": -7.0}}, "states_at_the_fermi_level_per_eV_per_atom": 0.84, "mean_states_per_eV_per_atom_in_ranges_from_the_fermi_level": {"−1.5 to 0 eV": 1.0, "−0.3 to 0 eV": 1.2, "0 to 0.3 eV": 0.51, "0 to 1.5 eV": 0.64}, "shares_at_the_fermi_level_percent": {"Sc 3d": 39, "Hf 5d": 39, "the rest": 22}, "states_at_the_fermi_level_per_eV_per_atom_of_its_element": {"Sc 3d": 0.99, "Hf 5d": 0.98, "Zn 3d": 0.01}}, "structure": {"cell": {"a": 3.168, "c": 11.871}, "sites": [["Sc", "2a", 0, 0, 0], ["Hf", "2a", 0, 0, 0.3149], ["Zn", "2a", 0, 0, 0.6596]], "relaxed_in": "r²SCAN", "starting_structure": "a calculated one from the Alexandria database"}, "ground_state": {"method": "r²SCAN", "program": "our DFT code", "energy_above_hull_meV_per_atom": 75, "magnetic_order": "none"}, "notes_on_the_results": {"notes": ["Within 1.5 eV of the Fermi level the density of states, per eV and atom and averaged over about 0.1 eV, is highest (1.56) at −0.35 eV. It stays above half of that from −0.78 to +0.03 eV. Within 1.5 eV of the Fermi level it is lowest (0.32) at +0.30 eV."]}, "run_times": {"this_property": ["Our DFT code, r²SCAN single point with density of states (3 atoms, 12×12×12 k-mesh, 21×21×21 k-mesh for the density of states): 38 s on 4 vCPUs (AMD EPYC)."]}}